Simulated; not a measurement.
{"formula": "Sr2LaAl2O7", "space_group": "I4/mmm", "property": "orbital make-up of the electronic states", "method": {"name": "r²SCAN, with Löwdin's projections of the states", "program": "our DFT code", "known_error": "In our tests on 61 crystals, our DFT code and VASP agreed within 0.05 eV on a centre and 1 point on a share nine times in ten, but another choice of orbitals often changes a share by 10 to 60% of itself, and typically moves a centre by 0.1 eV, or by 0.3 for an early metal's d and 0.7 for a metal's p."}, "notes": ["Our DFT code projects the states on free atoms' orbitals, made orthogonal by Löwdin's method, and our own script averages over energy, so counts and shares are approximate.", "A shell's centre is the mean energy of the middle 80% of its filled states, over all its element's atoms, and its marks are the means around their 10% and 90% points. Its count includes its share of the bonds, so a formally empty shell has one too.", "What a shell has below the lowest energy that is counted, as in the 2s bands of N, O and F, is left out, so its count can be short.", "Energies are from the Fermi level, and states are counted down to −12 eV. A shell may have gaps between its marks, so its centre is a mean and needn't be a level. Weight in a distant band can pull a mark far out, and the centre too.", "Densities of states are of both spins, and are converged to about 5%, except beside narrow peaks and in dips. Those at the Fermi level are averaged over about 0.1 eV, so beside a steep edge they take in its tail.", "The rest of the states lies in shells that aren't named, such as most elements' outer s, or in no orbital, as between the atoms. Most metals' empty p shells aren't projected on, so their neighbours' counts and shares take in part of that weight.", "The empty d shell of Sr is projected on for the shares, and not for the counts.", "The d shells of Sr and La are wide enough to take in part of the neighbours' states, so their weight in the filled states and at the Fermi level can be too high.", "The f shell of La is empty in the free atom, so its count is mixed in from other states, and its weight in the filled states and at the Fermi level depends much on the projection.", "The remaining notes are on the crystal's structure and ground state.", "r²SCAN can give a metal moments that are too large, or that the real one lacks, and can choose the wrong order."], "caution": "The crystal's structure or ground state is in some doubt; see the notes after the results.", "structure": {"cell": {"a": 3.793, "c": 20.041}, "sites": [["Sr", "4e", 0, 0, 0.184], ["La", "2a", 0, 0, 0], ["Al", "4e", 0, 0, 0.4031], ["O", "2b", 0, 0, 0.5], ["O", "4e", 0, 0, 0.3088], ["O", "8g", 0, 0.5, 0.0914]], "relaxed_in": "r²SCAN", "starting_structure": "a calculated one, made by putting other elements into a structure from the Materials Project or the Crystallography Open Database and relaxing it with the learned potential PET-OMat"}, "values": {"filled_shells": {"La 5d": {"electrons_per_atom": 1.1, "centre_eV": -2.59, "lower_mark_eV": -4.6, "upper_mark_eV": -0.9}, "La 4f": {"electrons_per_atom": 0.2, "centre_eV": -1.59, "lower_mark_eV": -4.1, "upper_mark_eV": -0.4}, "Al 3p": {"electrons_per_atom": 0.6, "centre_eV": -3.6, "lower_mark_eV": -5.3, "upper_mark_eV": -1.8}, "O 2p": {"electrons_per_atom": 5.1, "centre_eV": -1.89, "lower_mark_eV": -4.3, "upper_mark_eV": -0.4}}, "states_at_the_fermi_level_per_eV_per_atom": 0.46, "mean_states_per_eV_per_atom_in_ranges_from_the_fermi_level": {"−1.5 to 0 eV": 0.92, "−0.3 to 0 eV": 0.62, "0 to 0.3 eV": 0.28, "0 to 1.5 eV": 0.055}, "shares_at_the_fermi_level_percent": {"O 2p": 94, "Sr 4d": 2, "La 5d": 1, "La 4f": 1, "the rest": 2}, "states_at_the_fermi_level_per_eV_per_atom_of_its_element": {"Sr 4d": 0.043, "La 5d": 0.046, "La 4f": 0.043, "Al 3p": 0.005, "O 2p": 0.74}}, "ground_state": {"method": "r²SCAN", "program": "our DFT code", "energy_above_hull_meV_per_atom": 36, "magnetic_order": "ferromagnetic", "kind_of_order_is_decided_in_this_method": false}, "notes_on_the_results": {"notes": ["Within 1.5 eV of the Fermi level the density of states, per eV and atom and averaged over about 0.1 eV, is highest (1.09) at −0.35 eV. It stays above half of that from −2.78 to −0.12 eV, which reaches beyond those 1.5 eV. Within 1.5 eV of the Fermi level it is lowest (0.000) at the upper end of that range.", "The remaining notes are on the crystal's structure and ground state.", "The magnetic order is undecided, since the lowest states are too close to rank with confidence.", "The ground state's Fermi level lies about 0.3 eV below a gap of about 4.6 eV, with 1 hole between them for every 12 atoms. The crystal's carriers and moments are those of holes in its anions' p bands. A functional without exact exchange spreads such holes too far, and so can a hybrid on the same symmetric structure. A real crystal would probably trap them, on single anions or in bonds between two, and not be a magnetic metal."]}, "run_times": {"this_property": ["Our DFT code, r²SCAN single point with density of states, 2 runs (12 atoms, 10×10×10 k-mesh, 18×18×18 k-mesh for the density of states, spin-polarised): 63 to 66 s each on 16 vCPUs (AMD EPYC).", "Of these, the runs added for the analysis of the shells (methods run: r²SCAN) used 18 vCPU-minutes.", "Of these, the runs added for the analysis of the Fermi level (methods run: r²SCAN) used 17 vCPU-minutes.", "A calculation may also rest on runs that weren't added for it."]}}